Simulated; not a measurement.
{"material": "amorphous Si₆₅N₃₅ at 2.270 g/cm³", "family": "covalent amorphous films", "design": {"base": "Si", "second": "N", "second_percent": 35, "third": null, "third_percent": 0, "fourth": null, "fourth_percent": 0, "packing": 85}, "nominal_atomic_percent": {"N": 35.0, "Si": 65.0}, "method": "One cell of this glass, which learned potentials quenched from the melt and DFT then relaxed. One cell's values scatter about the glass's. Springs hindered gas molecules from forming while it was hot, and where there is Si they also hinder any O from bonding to C or H. The density is an input. So fast a quench leaves far more dangling bonds than a real film has, and the composition may really crystallise or unmix. VASP then calculated the cells in r²SCAN+rVV10 at one k-point, without spin. A cell counts as relaxed if no force is over 0.15 eV/Å. A learned potential proposes how the ions follow a strain or a field, and directions in which it slides are pinned. That can leave one cell's modulus a fifth too high. The moduli are Voigt's averages, an upper bound. Neighbours are counted within 0.4 Å of the sum of their covalent radii but not across four-membered rings, and their means are over the atoms other than hydrogen. The mean bond length averages each kind of bond's median, and leaves out bonds to hydrogen. The formation energy is from the elements' crystals and molecules, whose runs had their own cutoff and k-meshes, with no correction. The electrons' responses are plain r²SCAN's. The spectrum is of independent electrons on a finer mesh, with the empty bands raised by HSE06's shift. The index is at 633 nm, from ε∞ in a finite field, with that spectrum's dispersion. A defect's absorption can pull a cell's index below √ε∞.", "check_against_measurements": {"summary": "Against measurements on deposited films, at their measured densities, this method's mean error, and its root-mean-square error in a change, were: Young's modulus 15% high and 31% (9 cases, and 4 with no value); index 31% high and 76% (10 cases, and 7 with no value); dielectric constant κ 4% low and 23% (13 cases, and 1 with no value). Over amorphous materials of all sorts, they were 1% high and 2% for 50 bond lengths, and 1% high and 13% for 53 coordination numbers. The index did no better than predicting no change. No formation energy or thermal conductivity was compared.", "properties": {"Young's modulus": {"bar": "missed, with an error in a change of 31%, against a bar of 22% and 143% for predicting no change", "least_change_taken_as_resolved": "37%"}, "dielectric constant κ": {"bar": "missed, with an error in a change of 23%, against a bar of 15% and 40% for predicting no change", "least_change_taken_as_resolved": "27%"}, "mean bond length": {"bar": "missed, with an error in a change of 2.7% among films, against a bar of 2% and 22% for predicting no change", "least_change_taken_as_resolved": "4%"}, "mean coordination number": {"bar": "missed, with an error in a change of 13% (15% among films), against a bar of 10% and 69% for predicting no change", "least_change_taken_as_resolved": "17%"}}, "failed": {"refractive index": "an error in a change of 76%, against a bar of 3.5% and 18% for predicting no change"}}, "atoms_in_the_cell": {"N": 34, "Si": 64}, "density_g_per_cm3": 2.27, "youngs_modulus_gpa": 128.424, "mean_coordination": 3.571, "mean_bond_length_angstrom": 2.033, "formation_energy_ev_per_atom": -0.429, "pressure_gpa": -6.272, "bulk_modulus_gpa": 67.796, "shear_modulus_gpa": 54.22, "hse06_gap_between_levels_at_gamma_ev": 0.178, "failures": ["It gave no response to a field. Its gap in r²SCAN is under 0.25 eV, which is too narrow for a finite field."], "structure_from_the_learned_potential": {"cubic_cell_side_angstrom": 11.848, "positions_angstrom": {"N": [[6.471, 5.412, 1.241], [6.235, 7.877, 11.451], [6.826, 2.594, 11.674], [11.408, 9.267, 5.231], [9.946, 6.86, 5.752], [4.816, 0.169, 6.685], [4.065, 7.136, 0.99], [10.265, 4.35, 3.984], [4.362, 11.209, 3.975], [8.76, 3.701, 1.536], [5.792, 3.638, 9.126], [8.272, 8.359, 7.749], [7.183, 6.973, 5.656], [8.187, 4.498, 5.889], [5.636, 9.475, 1.992], [5.552, 0.431, 1.685], [5.8, 9.423, 5.413], [10.384, 8.594, 2.752], [6.494, 9.946, 9.349], [6.713, 2.251, 6.698], [10.738, 1.944, 2.672], [5.429, 4.859, 6.545], [6.489, 0.917, 9.006], [7.819, 7.786, 1.811], [7.154, 11.348, 3.914], [5.576, 7.126, 3.457], [9.962, 11.313, 3.602], [8.289, 1.02, 1.816], [7.478, 11.108, 6.89], [8.767, 1.937, 4.531], [8.649, 9.273, 5.061], [7.162, 11.711, 11.378], [10.278, 6.049, 1.485], [8.528, 6.027, 3.353]], "Si": [[9.882, 10.266, 9.765], [3.035, 3.249, 10.877], [1.72, 1.939, 7.837], [3.269, 5.962, 8.674], [8.51, 0.503, 3.495], [11.503, 11.817, 10.688], [1.935, 9.688, 8.688], [2.097, 7.179, 5.415], [1.076, 0.44, 4.58], [5.431, 3.31, 7.361], [2.697, 2.453, 4.683], [11.371, 0.313, 2.88], [4.492, 8.104, 2.413], [5.427, 6.353, 0.103], [3.789, 1.694, 6.66], [6.411, 0.615, 7.29], [7.922, 10.009, 8.262], [2.827, 8.015, 0.003], [7.568, 6.882, 8.659], [0.346, 10.981, 0.988], [0.543, 3.859, 11.104], [9.214, 3.057, 9.528], [3.822, 0.321, 1.173], [5.928, 8.319, 9.79], [11.803, 1.891, 6.169], [5.681, 7.671, 5.156], [3.29, 0.646, 3.442], [6.946, 6.482, 2.579], [8.835, 5.313, 10.364], [9.567, 2.149, 1.388], [7.506, 4.199, 0.388], [4.187, 6.198, 6.463], [2.655, 9.298, 6.471], [9.381, 7.336, 2.261], [8.346, 10.454, 11.681], [4.479, 10.606, 5.63], [11.663, 8.619, 9.138], [9.273, 5.445, 4.936], [1.714, 0.116, 9.475], [3.494, 8.141, 9.636], [0.404, 7.71, 11.421], [7.298, 10.322, 5.315], [1.15, 9.994, 4.921], [8.574, 7.906, 6.105], [10.922, 5.797, 11.678], [5.73, 11.013, 2.889], [10.398, 2.629, 4.257], [0.009, 8.774, 1.726], [2.584, 10.152, 1.12], [7.012, 5.566, 6.654], [10.697, 2.133, 11.141], [3.629, 0.85, 10.752], [8.227, 2.714, 6.017], [6.909, 2.459, 9.829], [2.142, 8.742, 3.104], [6.023, 11.51, 10.081], [10.081, 9.662, 4.148], [9.938, 2.241, 7.471], [4.742, 4.749, 10.104], [11.521, 7.725, 6.149], [6.903, 8.882, 0.868], [9.571, 4.845, 2.474], [1.735, 4.011, 9.035], [6.9, 1.051, 0.763]]}}, "structure_relaxed_by_dft": {"cubic_cell_side_angstrom": 11.848, "positions_angstrom": {"N": [[6.483, 5.419, 1.241], [6.237, 7.88, 11.451], [6.827, 2.607, 11.668], [11.423, 9.248, 5.189], [9.945, 6.853, 5.741], [4.824, 0.171, 6.668], [4.069, 7.126, 0.992], [10.256, 4.337, 3.999], [4.366, 11.212, 3.97], [8.766, 3.702, 1.533], [5.767, 3.63, 9.115], [8.27, 8.357, 7.767], [7.191, 6.983, 5.683], [8.166, 4.499, 5.886], [5.633, 9.457, 2.006], [5.565, 0.413, 1.679], [5.802, 9.422, 5.415], [10.375, 8.582, 2.761], [6.483, 9.956, 9.355], [6.706, 2.255, 6.696], [10.747, 1.955, 2.655], [5.424, 4.88, 6.562], [6.499, 0.926, 9.007], [7.816, 7.782, 1.813], [7.153, 11.346, 3.919], [5.594, 7.118, 3.472], [9.96, 11.32, 3.582], [8.279, 1.04, 1.829], [7.474, 11.107, 6.902], [8.774, 1.931, 4.542], [8.659, 9.282, 5.077], [7.183, 11.722, 11.379], [10.281, 6.037, 1.5], [8.52, 6.012, 3.358]], "Si": [[9.894, 10.222, 9.801], [3.005, 3.252, 10.868], [1.714, 1.931, 7.84], [3.266, 5.961, 8.656], [8.508, 0.509, 3.501], [11.474, 11.799, 10.675], [1.92, 9.696, 8.705], [2.091, 7.23, 5.345], [1.062, 0.454, 4.601], [5.411, 3.301, 7.346], [2.649, 2.369, 4.69], [11.384, 0.32, 2.874], [4.492, 8.087, 2.434], [5.433, 6.358, 0.106], [3.761, 1.67, 6.674], [6.412, 0.617, 7.294], [7.949, 10.032, 8.285], [2.834, 8.013, 11.843], [7.584, 6.9, 8.675], [0.322, 10.986, 0.98], [0.519, 3.844, 11.107], [9.215, 3.077, 9.509], [3.851, 0.294, 1.143], [5.925, 8.32, 9.785], [11.788, 1.931, 6.188], [5.695, 7.668, 5.165], [3.282, 0.628, 3.396], [6.954, 6.477, 2.584], [8.858, 5.309, 10.361], [9.566, 2.147, 1.379], [7.515, 4.206, 0.39], [4.15, 6.206, 6.431], [2.645, 9.321, 6.486], [9.378, 7.33, 2.256], [8.39, 10.47, 11.731], [4.475, 10.601, 5.625], [11.663, 8.591, 9.223], [9.263, 5.433, 4.938], [1.698, 0.127, 9.476], [3.49, 8.137, 9.615], [0.402, 7.703, 11.456], [7.305, 10.326, 5.325], [1.157, 10.006, 4.896], [8.584, 7.912, 6.117], [10.935, 5.787, 11.694], [5.737, 10.995, 2.893], [10.422, 2.611, 4.26], [0.018, 8.78, 1.754], [2.586, 10.176, 1.092], [7.024, 5.568, 6.676], [10.67, 2.118, 11.124], [3.613, 0.868, 10.75], [8.232, 2.714, 6.027], [6.927, 2.477, 9.819], [2.172, 8.836, 3.044], [6.04, 11.522, 10.09], [10.074, 9.672, 4.136], [9.94, 2.245, 7.477], [4.723, 4.746, 10.093], [11.54, 7.683, 6.044], [6.912, 8.894, 0.869], [9.57, 4.833, 2.487], [1.712, 4.01, 9.031], [6.905, 1.06, 0.766]]}}, "run_times": ["melt and quenches on learned NEPs in LAMMPS, and an anneal on PET-MAD-S 1.6, 6 runs (97 to 102 atoms): 2,226 to 2,858 s each on 4 vCPUs (Intel Xeon).", "r²SCAN+rVV10 relaxation in VASP, 6 runs (97 to 102 atoms): 331 to 1,803 s each on 16 vCPUs (AMD EPYC, Intel Xeon).", "r²SCAN response to a field in VASP, 2 runs (97 to 98 atoms): 937 to 3,126 s each on 16 vCPUs (AMD EPYC, Intel Xeon).", "r²SCAN response to a field in VASP (again, by damped steps, as the Born charges had missed their sum rule) (97 atoms): 7,864 s on 16 vCPUs (AMD EPYC).", "r²SCAN+rVV10 force constants in VASP, 2 runs (97 to 98 atoms): 646 to 1,352 s each on 16 vCPUs (AMD EPYC, Intel Xeon).", "r²SCAN+rVV10 elastic constants in VASP, 6 runs (97 to 102 atoms): 1,005 to 1,779 s each on 16 vCPUs (AMD EPYC, Intel Xeon).", "HSE06 levels in VASP, 4 runs (97 to 102 atoms): 132 to 633 s each on 16 vCPUs (AMD EPYC, Intel Xeon).", "r²SCAN optical spectrum in VASP, 4 runs (97 to 102 atoms): 408 to 1,054 s each on 16 vCPUs (AMD EPYC, Intel Xeon).", "r²SCAN response to a field in VASP, with no result, 2 runs: 83 to 125 s each on 16 vCPUs (AMD EPYC)."]}